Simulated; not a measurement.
{"material": "amorphous SiO₂/largely crystalline HfO₂ with an oxide layer of 50% Ce and 50% Gd", "family": "dipole layers between amorphous silica and largely crystalline hafnia", "design": {"dopant": "Ce", "codopant": "Gd", "share": 50}, "added_cations_1e14_per_cm2": {"Ce": 3.63, "Gd": 3.63}, "method": "Learned potentials made this structure. NEP89 quenched the two films, and PET-MAD relaxed them, and then, with every mass set to 25 u, melted the middle of the stack at 5000 K, held it at 3200 K for 4.5 ps, cooled it to 1400 K in 9 ps and then to 100 K, and relaxed it. r²SCAN in VASP at 420 eV (PAW, Γ point, dipole correction) then relaxed it for up to 12 steps, towards 0.12 eV/Å. Atoms tagged 0 stayed where the potentials put them, and those tagged 2 moved as one body. A threshold shift is the vacuum step of a blank, which is the same stack with a layer of HfO₂, less this stack's. The learned potential is poor for open 4f shells, so it melted Y in place of Gd, and only the DFT relaxation tells the two apart. There Gd is trivalent, with its 4f electrons held in the core, so their levels are left out of the gap. Our DFT code has no PAW file of Eu, Gd or Yb with 4f in the core, so VASP calculated these cells. The undoped ones are our DFT code's.", "check_against_measurements": "This method missed its check: for six elements, differences between mean shifts were 0.32 V off, where 0.25 was allowed and predicting no change gives 0.44. That supports a large change's direction, and not its size. The other quantities are unchecked. No measured shift was compared for Ce. Measured with Gd alone, in other stacks: about −0.35 V from a cap of unknown dose, though +0.11 V without the gate's silicon overlayer (Caraveo-Frescas et al., Applied Physics Letters, 2012).", "limits": "There is no silicon channel, gate metal or fixed charge, and the layer was put at the interface by hand. The potentials have no explicit long-range electrostatics. PET-MAD's energies favour large dipoles more than r²SCAN's do, so it probably exaggerates differences between layers. The slab's free faces can set its gap. The melt's height is fixed by an assumed volume for each oxide, which the added thickness mostly repeats.", "note": "This is one small glass. Its step scatters from glass to glass by 0.6 to 1.2 V, depending on the layer, so only the mean of many is a prediction. A state's shares are of its weight inside VASP's PAW spheres, and another division would give other shares.", "zero_of_the_shifts": "The blank only adds HfO₂ to HfO₂, which should shift nothing, yet its vacuum step lies 0.26 ± 0.05 V from that of the stack with no layer, for an unknown cause. So the zero of these shifts is unsure by about that much, and those from the blank were mostly more negative than the measured ones.", "threshold_shift_of_all_cells_V": {"mean": -0.372, "standard_error": 0.061, "cells": 125, "mean_from_the_stack_with_no_layer": -0.116}, "r2SCAN": {"vacuum_step_hafnia_less_silica_eV": -0.909, "slab_gap_eV": 1.466, "highest_filled_state_shares": {"Si": 0.0, "O": 0.9, "Hf": 0.03, "Gd": 0.02, "Ce": 0.05}, "lowest_empty_state_shares": {"Si": 0.0, "O": 0.01, "Hf": 0.0, "Gd": 0.0, "Ce": 0.99}, "threshold_shift_V": -1.113, "largest_force_left_eV_per_angstrom": 0.224, "dopants": {"Ce": {"effective_coordination_number": 5.58, "oxygen_bond_angstrom": 2.26, "share_of_its_oxygens_on_Si": 0.38, "share_of_its_oxygens_on_Hf": 0.62}, "Gd": {"effective_coordination_number": 5.76, "oxygen_bond_angstrom": 2.307, "share_of_its_oxygens_on_Si": 0.42, "share_of_its_oxygens_on_Hf": 0.58}}, "Si_O_Si_bridges": 41, "oxygens_on_one_Si": 14, "O_O_bonds": 0}, "structure_from_the_learned_potentials": {"cell_angstrom": [10.5, 10.5, 30.0], "elements": "Si O Si O Si O Si Si O O O Si O Si O O O Si O O O O Si O Si O O O O Si O O O O O O Si Si Si Si Si O O O O O Si O O O O O O O O O Si O O O Si Si O O O Si O Si O O Si Si O O Hf Hf O O Hf O Hf O O O O Hf Hf O Hf O Hf O O Hf O O O O O Hf O Hf O O O O Hf O O O O Hf O O Hf O O Hf Hf O O Hf O Hf Hf O Hf O O O Hf O O O Hf O O O O O O Hf Hf O O Gd O O Ce Gd O Ce O O O Gd O O O Gd O O Ce Ce O O", "tags": "0101000011111101111111011001100100101110100001111000001000010100110100101212211221211221122211122111212111112212111122111222121212212212221212221111111111111111111111", "positions_angstrom": [[3.743, 9.258, 7.569], [5.538, 3.514, 11.154], [0.996, 9.025, 6.728], [1.833, 10.211, 10.522], [5.669, 6.847, 7.735], [3.729, 0.395, 7.783], [1.188, 6.043, 6.408], [9.689, 3.949, 6.177], [10.306, 6.437, 12.816], [1.34, 7.629, 10.679], [9.616, 2.569, 13.337], [8.713, 1.192, 9.659], [10.462, 9.004, 12.267], [8.244, 2.517, 12.432], [6.398, 7.084, 9.16], [7.724, 6.797, 16.046], [1.546, 4.307, 12.516], [9.158, 6.666, 16.77], [8.621, 2.338, 10.835], [8.976, 10.338, 10.51], [5.375, 5.57, 12.82], [1.194, 2.263, 10.699], [3.985, 4.706, 6.53], [6.52, 0.126, 19.498], [1.502, 3.849, 10.976], [5.349, 4.508, 5.604], [6.988, 3.467, 7.438], [7.526, 3.914, 12.821], [7.192, 1.356, 12.902], [10.188, 5.199, 8.843], [9.614, 4.097, 7.804], [8.219, 9.563, 13.003], [8.946, 6.193, 9.127], [3.477, 3.138, 6.768], [0.323, 4.622, 10.193], [4.702, 2.614, 8.85], [6.35, 4.677, 11.97], [7.31, 0.068, 13.902], [4.272, 2.972, 10.351], [4.295, 1.884, 7.465], [2.946, 1.796, 14.099], [2.595, 9.152, 6.42], [4.532, 5.652, 7.78], [8.241, 4.316, 5.472], [0.747, 9.041, 8.338], [3.041, 4.062, 10.411], [0.824, 7.567, 12.284], [8.248, 7.919, 10.934], [1.797, 5.277, 15.196], [8.18, 1.117, 6.433], [0.695, 7.567, 6.061], [9.844, 1.242, 8.443], [0.072, 10.287, 6.24], [0.232, 5.026, 5.591], [6.092, 9.78, 14.498], [2.716, 5.594, 6.005], [6.854, 4.629, 6.286], [5.634, 1.477, 6.653], [7.288, 1.22, 8.844], [3.727, 1.572, 10.993], [9.772, 1.103, 6.791], [8.951, 9.173, 11.627], [5.046, 8.304, 7.233], [3.22, 8.6, 8.962], [7.261, 5.479, 10.927], [7.712, 6.695, 10.028], [6.85, 6.189, 6.796], [1.748, 8.834, 9.645], [0.929, 5.877, 8.019], [10.278, 2.436, 5.993], [2.196, 1.101, 11.221], [7.044, 1.832, 7.348], [1.716, 1.907, 15.208], [2.952, 3.091, 22.516], [1.867, 0.359, 16.839], [1.703, 6.583, 24.102], [5.806, 4.838, 24.526], [9.78, 5.217, 16.359], [2.565, 10.122, 20.379], [0.557, 4.834, 24.528], [1.704, 3.086, 24.102], [3.636, 1.408, 17.058], [8.201, 3.085, 22.516], [9.075, 3.037, 18.621], [8.297, 0.539, 15.129], [9.615, 8.334, 22.998], [6.953, 3.086, 24.103], [10.33, 1.046, 16.632], [8.072, 3.186, 20.391], [0.559, 8.334, 24.522], [4.366, 8.338, 22.998], [5.48, 10.087, 22.712], [4.086, 4.846, 20.915], [5.323, 4.812, 19.262], [6.918, 8.245, 20.654], [0.558, 1.336, 24.525], [8.2, 6.589, 22.515], [8.888, 1.332, 20.853], [1.5, 8.365, 20.475], [4.884, 10.257, 16.016], [3.0, 4.839, 24.474], [7.943, 6.564, 20.298], [0.229, 6.582, 22.712], [6.182, 0.974, 17.054], [3.098, 9.31, 16.406], [1.6, 1.397, 20.379], [5.793, 6.623, 16.554], [9.433, 8.23, 20.727], [0.231, 3.086, 22.712], [2.95, 10.085, 22.514], [1.281, 9.934, 18.508], [9.616, 4.834, 22.999], [1.556, 3.45, 17.681], [3.981, 0.666, 14.454], [8.095, 9.946, 20.438], [3.906, 3.24, 18.863], [8.25, 1.339, 24.474], [1.702, 10.084, 24.099], [0.101, 8.328, 18.926], [6.511, 6.462, 18.652], [9.092, 6.659, 18.494], [9.616, 1.336, 22.998], [5.808, 1.336, 24.527], [6.952, 6.587, 24.101], [2.694, 3.017, 20.487], [3.0, 8.336, 24.472], [2.636, 6.584, 20.339], [3.0, 1.338, 24.467], [9.021, 9.777, 18.622], [8.247, 4.837, 24.471], [4.366, 4.837, 22.999], [9.344, 4.852, 20.72], [8.251, 8.336, 24.474], [8.2, 10.088, 22.517], [5.023, 1.413, 18.816], [5.48, 3.086, 22.714], [2.951, 6.586, 22.515], [5.809, 8.339, 24.525], [5.564, 8.535, 17.009], [0.227, 10.085, 22.712], [6.829, 4.915, 20.668], [4.368, 1.336, 22.996], [6.954, 10.086, 24.103], [5.479, 6.588, 22.711], [3.962, 8.313, 20.924], [1.973, 7.613, 15.587], [4.128, 6.543, 15.389], [10.323, 7.814, 16.668], [3.215, 3.827, 16.523], [10.459, 4.717, 14.107], [6.421, 2.883, 19.26], [8.413, 1.067, 17.442], [2.11, 7.498, 13.288], [1.034, 9.722, 15.161], [3.931, 10.161, 18.934], [5.306, 8.439, 19.222], [2.01, 1.15, 12.849], [4.186, 1.429, 20.841], [3.992, 6.488, 18.894], [3.365, 5.471, 13.485], [3.611, 3.277, 14.165], [5.199, 4.702, 17.126], [0.114, 4.668, 18.624], [10.402, 0.593, 14.302], [1.264, 6.628, 18.662], [1.579, 4.705, 20.347]]}, "structure_after_r2SCAN": {"cell_angstrom": [10.5, 10.5, 30.0], "elements": "Si O Si O Si O Si Si O O O Si O Si O O O Si O O O O Si O Si O O O O Si O O O O O O Si Si Si Si Si O O O O O Si O O O O O O O O O Si O O O Si Si O O O Si O Si O O Si Si O O Hf Hf O O Hf O Hf O O O O Hf Hf O Hf O Hf O O Hf O O O O O Hf O Hf O O O O Hf O O O O Hf O O Hf O O Hf Hf O O Hf O Hf Hf O Hf O O O Hf O O O Hf O O O O O O Hf Hf O O Gd O O Ce Gd O Ce O O O Gd O O O Gd O O Ce Ce O O", "tags": "0101000011111101111111011001100100101110100001111000001000010100110100101212211221211221122211122111212111112212111122111222121212212212221212221111111111111111111111", "positions_angstrom": [[3.743, 9.258, 7.569], [5.541, 3.429, 11.19], [0.996, 9.025, 6.728], [1.797, 10.103, 10.514], [5.669, 6.847, 7.735], [3.729, 0.395, 7.783], [1.188, 6.043, 6.408], [9.689, 3.949, 6.177], [10.171, 6.274, 12.561], [1.325, 7.509, 10.59], [9.516, 2.33, 13.28], [8.715, 1.156, 9.632], [10.437, 8.863, 12.183], [8.165, 2.395, 12.361], [6.398, 7.084, 9.16], [7.387, 6.427, 15.724], [1.387, 4.074, 12.462], [8.786, 6.348, 16.511], [8.621, 2.303, 10.792], [8.978, 10.282, 10.447], [5.367, 5.418, 12.933], [1.209, 2.169, 10.5], [3.985, 4.706, 6.53], [5.946, -0.255, 19.325], [1.469, 3.73, 10.903], [5.349, 4.508, 5.604], [6.988, 3.467, 7.438], [7.576, 3.848, 12.795], [7.031, 1.282, 12.73], [10.188, 5.199, 8.843], [9.614, 4.097, 7.804], [8.3, 9.621, 12.949], [8.946, 6.193, 9.127], [3.477, 3.138, 6.768], [0.331, 4.571, 10.151], [4.702, 2.614, 8.85], [6.342, 4.607, 12.001], [7.18, 0.004, 13.746], [4.276, 2.903, 10.371], [4.295, 1.884, 7.465], [2.813, 1.547, 13.984], [2.595, 9.152, 6.42], [4.532, 5.652, 7.78], [8.241, 4.316, 5.472], [0.747, 9.041, 8.338], [3.052, 4.013, 10.486], [0.741, 7.403, 12.164], [8.158, 7.889, 10.944], [1.541, 4.941, 15.1], [8.18, 1.117, 6.433], [0.695, 7.567, 6.061], [9.844, 1.242, 8.443], [0.072, 10.287, 6.24], [0.232, 5.026, 5.591], [6.014, 9.572, 14.224], [2.716, 5.594, 6.005], [6.854, 4.629, 6.286], [5.634, 1.477, 6.653], [7.288, 1.22, 8.844], [3.696, 1.495, 10.968], [9.772, 1.103, 6.791], [8.944, 9.119, 11.559], [5.046, 8.304, 7.233], [3.22, 8.6, 8.962], [7.187, 5.447, 10.93], [7.688, 6.65, 10.032], [6.85, 6.189, 6.796], [1.738, 8.758, 9.621], [0.929, 5.877, 8.019], [10.278, 2.436, 5.993], [2.154, 1.014, 11.135], [7.044, 1.832, 7.348], [1.616, 1.577, 15.134], [2.401, 2.762, 22.199], [1.738, 0.024, 16.756], [1.152, 6.254, 23.785], [5.256, 4.509, 24.209], [9.46, 4.914, 16.126], [2.037, 9.771, 20.095], [0.006, 4.505, 24.212], [1.153, 2.757, 23.785], [3.501, 1.139, 16.78], [7.651, 2.756, 22.199], [8.624, 2.768, 18.342], [8.081, 0.54, 15.0], [9.064, 8.004, 22.681], [6.403, 2.757, 23.786], [10.156, 0.763, 16.493], [7.603, 2.888, 20.12], [0.008, 8.005, 24.206], [3.815, 8.009, 22.681], [4.93, 9.758, 22.396], [3.589, 4.533, 20.61], [4.873, 4.5, 19.009], [6.41, 7.897, 20.364], [0.008, 1.007, 24.208], [7.65, 6.26, 22.199], [8.362, 1.002, 20.502], [0.966, 8.012, 20.225], [4.747, 9.962, 15.727], [2.449, 4.51, 24.157], [7.463, 6.25, 20.021], [-0.322, 6.253, 22.396], [5.971, 0.597, 16.889], [2.951, 9.052, 16.135], [1.109, 1.066, 20.024], [5.5, 6.276, 16.318], [8.91, 7.899, 20.442], [-0.32, 2.757, 22.395], [2.399, 9.756, 22.198], [0.857, 9.489, 18.212], [9.065, 4.505, 22.682], [1.193, 3.052, 17.64], [3.87, 0.4, 14.174], [7.574, 9.6, 20.157], [3.513, 2.929, 18.611], [7.7, 1.01, 24.157], [1.151, 9.755, 23.782], [-0.381, 7.992, 18.664], [6.073, 6.143, 18.364], [8.656, 6.329, 18.218], [9.065, 1.007, 22.681], [5.257, 1.007, 24.211], [6.401, 6.258, 23.784], [2.201, 2.689, 20.15], [2.45, 8.007, 24.156], [2.16, 6.263, 20.045], [2.449, 1.009, 24.15], [8.56, 9.45, 18.367], [7.697, 4.508, 24.154], [3.815, 4.508, 22.682], [8.855, 4.539, 20.428], [7.7, 8.008, 24.157], [7.649, 9.758, 22.2], [4.626, 1.104, 18.586], [4.929, 2.757, 22.397], [2.4, 6.257, 22.199], [5.258, 8.01, 24.208], [5.332, 8.218, 16.686], [-0.324, 9.756, 22.395], [6.352, 4.608, 20.39], [3.817, 1.007, 22.68], [6.403, 9.757, 23.786], [4.929, 6.259, 22.394], [3.418, 8.012, 20.594], [1.712, 7.313, 15.544], [3.813, 6.267, 15.249], [9.894, 7.533, 16.417], [2.852, 3.52, 16.363], [10.172, 4.543, 13.903], [5.986, 2.56, 19.018], [8.185, 0.82, 17.253], [1.97, 7.255, 13.214], [0.826, 9.428, 15.1], [3.342, 9.926, 18.584], [4.815, 8.152, 18.902], [1.832, 1.051, 12.731], [3.669, 1.116, 20.537], [3.532, 6.138, 18.593], [3.23, 5.244, 13.358], [3.45, 3.036, 14.087], [4.852, 4.362, 16.88], [-0.302, 4.359, 18.384], [10.269, 0.367, 14.239], [0.858, 6.33, 18.344], [1.099, 4.412, 20.11]]}, "run_times": ["melt and quench of 2 cells with the learned potential PET-MAD, 64 runs (166 atoms): 2,301 to 6,951 s each on 4 vCPUs (AMD EPYC, Intel Xeon).", "r²SCAN relaxation in VASP, 128 runs (166 atoms): 1,410 to 22,341 s each on 16 vCPUs (AMD EPYC, Intel Xeon).", "HSE06 single point in VASP, 4 runs (166 atoms): 1,555 to 2,785 s each on 16 vCPUs (AMD EPYC, Intel Xeon)."]}